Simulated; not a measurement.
{"formula": "MoSe6ICl6", "space_group": "P-1", "property": "orbital make-up of the electronic states", "method": {"name": "r²SCAN+U+rVV10 (U = 2.7 eV on Mo), with Löwdin's projections of the states", "program": "our DFT code", "known_error": "In our tests on eleven compounds of Cr to Ni, VASP's U, which acts on other orbitals than our DFT code's, gave the d states 1 to 9 points more of the valence edge, in one made the lowest empty state another band's, and moved the d states' centre up by up to 0.4 eV and the anion's p down by up to 0.6 in the five where those were compared, while another choice of orbitals often changes a share by 10 to 60% of itself."}, "notes": ["Our DFT code projects the states on free atoms' orbitals, made orthogonal by Löwdin's method, and our own script averages over energy, so counts and shares are approximate.", "A shell's centre is the mean energy of the middle 80% of its filled states, over all its element's atoms, and its marks are the means around their 10% and 90% points. Its count includes its share of the bonds, so a formally empty shell has one too.", "Energies are from the valence-band top, and states are counted down to −17 eV. A shell may have gaps between its marks, so its centre is a mean and needn't be a level. Weight in a distant band can pull a mark far out, and the centre too.", "The U lowers the filled states of the shell that it acts on and raises the empty ones, so these figures depend on its size.", "The shares of the highest filled and the lowest empty state are means over any states that are degenerate with them. Those within 0.3 eV can differ, since a flatter band nearby can outweigh that state.", "The rest of the states lies in shells that aren't named, such as most elements' outer s, or in no orbital, as between the atoms. Most metals' empty p shells aren't projected on, so their neighbours' counts and shares take in part of that weight.", "These states are calculated without spin–orbit coupling, which would split I 5p and Se 4p.", "The remaining notes are on the crystal's structure and ground state.", "r²SCAN+U+rVV10 can choose the wrong magnetic order, or give one to a crystal that really has none."], "caution": "The crystal's structure or ground state is in some doubt; see the notes after the results.", "structure": {"cell": {"a": 6.631, "b": 7.371, "c": 7.972, "alpha": 92.79, "beta": 98.57, "gamma": 94.92}, "sites": [["Mo", "1a", 0, 0, 0], ["Se", "2i", 0.3511, 0.7242, 0.6246], ["Se", "2i", 0.4323, 0.4798, 0.2252], ["Se", "2i", 0.4817, 0.2456, 0.6216], ["I", "1g", 0, 0.5, 0.5], ["Cl", "2i", 0.0934, 0.0164, 0.2963], ["Cl", "2i", 0.1297, 0.7161, 0.981], ["Cl", "2i", 0.3216, 0.1441, 0.9682]], "relaxed_in": "r²SCAN+U+rVV10 (U = 2.7 eV on Mo)", "starting_structure": "a guess, made by putting other elements into another crystal's structure, and relaxing or resizing it with learned potentials"}, "values": {"filled_shells": {"Mo 4d": {"electrons_per_atom": 4.4, "centre_eV": null, "lower_mark_eV": null, "upper_mark_eV": -1.4}, "Se 4p": {"electrons_per_atom": 3.9, "centre_eV": -2.95, "lower_mark_eV": null, "upper_mark_eV": -0.4}, "I 5p": {"electrons_per_atom": 4.9, "centre_eV": -1.82, "lower_mark_eV": -4.8, "upper_mark_eV": -0.7}, "Cl 3p": {"electrons_per_atom": 5.3, "centre_eV": -2.64, "lower_mark_eV": -4.6, "upper_mark_eV": -1.2}}, "shares_within_0.3_eV_of_the_valence_band_top_percent": {"Se 4p": 79, "Cl 3p": 9, "I 5p": 5, "Mo 4d": 3, "the rest": 4}, "shares_within_0.3_eV_of_the_conduction_band_bottom_percent": {"Mo 4d": 52, "Cl 3p": 37, "Se 4p": 7, "I 5p": 2, "the rest": 2}, "shares_of_the_highest_filled_state_percent": {"Se 4p": 88, "Cl 3p": 6, "the rest": 5}, "shares_of_the_lowest_empty_state_percent": {"Mo 4d": 50, "Cl 3p": 38, "Se 4p": 8, "the rest": 3}, "other_spins_edge_below_the_valence_band_top_eV": 0.02, "other_spins_edge_above_the_conduction_band_bottom_eV": 0.93, "top_and_bottom_have_opposite_spins": false}, "ground_state": {"method": "r²SCAN+U+rVV10", "program": "our DFT code", "energy_above_hull_meV_per_atom": 47, "magnetic_order": "ferromagnetic", "kind_of_order_is_decided_in_this_method": false}, "notes_on_the_results": {"notes": ["Part of Mo 4d lies far down, among the s bands, which pull its lower mark down to −9.5 eV, and can pull its centre too, which comes out at −4.17 eV, so neither is given as a value.", "Part of Se 4p lies far down, among the s bands, which pull its lower mark down to −7.5 eV, so that isn't given as a value.", "The remaining notes are on the crystal's structure and ground state.", "The magnetic order is undecided, since the lowest states are too close to rank with confidence.", "The gap depends on the order: in r²SCAN+U+rVV10 and on the same k-points, another state, with opposed spins and no net moment, has a gap that is 0.07 eV wider.", "The electrons with a U may settle in several states, and this is the lowest that a search found in this cell.", "The gap in r²SCAN+U+rVV10 may be too narrow, but a U on Mo or W can also open a gap in a crystal that is really a metal."]}, "run_times": {"this_property": ["Our DFT code, r²SCAN+U+rVV10 single point with density of states (14 atoms, 80 k-points, 504-point k-mesh for the density of states, spin-polarised): 4.2 min on 16 vCPUs (Intel Xeon)."]}}